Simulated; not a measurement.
{"formula": "Zn3O(SO4)2", "space_group": "P2_1/m", "property": "point defect", "of": {"defect": "interstitial Cu"}, "method": {"name": "r²SCAN supercell at one k-point, searched from several starting structures in PBEsol, relaxed in VASP, given its energies by single points in our DFT code, corrected for its size, and set against HSE06's band edges", "program": "VASP 6.6.1 for the supercells' structures, with our DFT code for their energies, our DFT code for the band edges and the permittivity, our DFT code for the search for higher spins, and pydefect 0.10.1 for the correction", "known_error": "Twenty-nine levels of Ti to Cu, nearly all in tetrahedral semiconductors, were 0.2 eV from measured ones on average, but both in gaps of over 3.5 eV were 0.8 too high; formation energies were 0.5 eV off for Schottky and Frenkel pairs, nearly all in halides, and a like calculation of neutral oxygen vacancies was 0.8 eV off. All those tests but the oxygen vacancies' had VASP's energies for the supercells, and not our DFT code's. For those energies the cells weren't relaxed again in our DFT code, which would usually change the energies only slightly. A capture's relaxation and emission peak are more sensitive to that."}, "notes": ["Charges from +3 to −1 were calculated, in a supercell of 84 atoms whose images lie 9.9 Å apart. There, at one mean-value k-point, away from Γ, VASP relaxed 14 defect structures with PBEsol, and then, with r²SCAN, the best at each charge that the defect held. A relaxation stops, often at its first step in the second functional, once it is predicted to gain under 4 meV more in the first or 8 meV in the second, and that gain is counted. One that runs out of steps may have up to 50 meV left. The size correction (after Kumagai and Oba) uses a static permittivity of 7.2 to 14.0 by axis.", "Where Cu has a partly filled d or f shell, its levels are less sure, since r²SCAN misplaces such a shell.", "The remaining notes are on the crystal's structure and ground state.", "The gap in r²SCAN is typically 20 to 30% too narrow, by our tests."], "caution": "Some of these results are doubtful; see the notes after them.", "structure": {"cell": {"a": 7.397, "b": 6.651, "c": 7.934, "beta": 117.83}, "sites": [["Zn", "2a", 0, 0, 0], ["Zn", "2e", 0.1662, 0.25, 0.7778], ["Zn", "2e", 0.3743, 0.25, 0.2572], ["S", "2e", 0.5556, 0.25, 0.7143], ["S", "2e", 0.8489, 0.25, 0.3], ["O", "2e", 0.1301, 0.25, 0.008], ["O", "2e", 0.3983, 0.25, 0.5135], ["O", "2e", 0.4529, 0.25, 0.8351], ["O", "2e", 0.6333, 0.25, 0.2556], ["O", "2e", 0.9775, 0.25, 0.506], ["O", "4f", 0.1085, 0.5698, 0.7869], ["O", "4f", 0.3108, 0.5703, 0.2422]], "relaxed_in": "r²SCAN", "starting_structure": "a measured one from the Crystallography Open Database"}, "values": {"host_band_gap_eV": 5.62, "stable_charges": [2, 1, -1], "further_charges_may_be_stable": true, "transition_levels": [{"charges": "+2/+1", "above_valence_band_eV": 2.1, "below_conduction_band_eV": 3.52}, {"charges": "+1/-1", "above_valence_band_eV": 4.25, "below_conduction_band_eV": 1.37}], "formation_energy_with_fermi_level_at_valence_band_top_eV": {"+2": -3.49, "+1": -1.39, "0": 3.29, "-1": 7.11}, "formation_energy_with_fermi_level_in_mid_gap_eV": 1.42, "growth_for_these_energies": {"favours_the_defect": "most", "chemical_potentials_from_elements_at_0_K_eV": {"Cu": 0.0}, "in_equilibrium_with": ["elemental Cu"]}, "unpaired_electrons": {"+2": 1, "+1": 0, "-1": 0}, "capture_of_a_carrier": {"charge_before": 2, "captures": "electron", "zero_phonon_line_eV": 3.52, "relaxation_energy_eV": 1.31, "mean_phonon_energy_meV": 73, "huang_rhys_factor": null, "classical_barrier_to_nonradiative_capture_eV": 0.93, "emission_peak_if_radiative_eV": 2.21, "emission_width_at_300_K_eV": 0.77}}, "ground_state": {"method": "r²SCAN", "program": "our DFT code", "energy_above_hull_meV_per_atom": 6, "magnetic_order": "none"}, "notes_on_the_results": {"notes": ["Aligned by the mean electrostatic potential, HSE06's valence-band top lies 0.96 eV below r²SCAN's, and its conduction-band bottom 0.51 eV above r²SCAN's, whose gap is 4.15 eV with the supercell's settings. Unless it is said below, a deep level stays put while those edges move, so its depth changes by that edge's shift.", "The formation energies and levels are from single points in our DFT code with r²SCAN, at the same k-point, on the structures that VASP relaxed: the perfect cell's and the defect's at charges of +3, +2, +1, 0 and −1. The elements' energies are our DFT code's too, as the chemical potentials are. The structures, the spins, the orbitals that decide which states count and the relaxation that follows a capture are VASP's. So are r²SCAN's own gap and band edges above.", "The level (+1/−1) takes more than one electron at once (negative U), and there the charge 0 lies 0.44 eV higher.", "At a charge of +1, it has 2 O at 1.93 Å. At a charge of +2, with one unpaired electron and 67% of the atoms' spin on one Cu, it has 4 O at 1.95 to 1.98 Å. At a charge of −1, it has 4 O at 2.21 to 2.56 Å and 2 Zn at 2.29 to 2.45 Å, and 2 O atoms have moved 1.3 to 1.6 Å off their sites.", "At a charge of +3 it or the atoms near it can rearrange, but the best such structure that was found seems to miss being stable by 0.30 eV (which isn't settled) where it comes nearest: it has 4 O at 1.92 to 1.98 Å.", "Where a closed shell's last filled and first empty orbitals lay close in energy and were at least partly localised, our DFT code relaxed it in r²SCAN both without spin and as a triplet. For the charge of +3, where they lay 0.11 eV apart, the triplet puts a hole into the valence band, and so isn't counted as a state of the defect; its total energy is 0.29 eV lower than the closed shell's. With the true, wider gap the defect might hold such a triplet, so the spin at +3 is unsure in r²SCAN. No state with opposed spins and no net moment was sought.", "For the charge of +3 the higher spin is passed over only for how its spread carriers are counted. With the true, wider gap the defect might hold them otherwise than in r²SCAN, and that spin might then be the lower. So the energy at a charge of +3 turns on that, and isn't settled.", "At a charge of +2 the defect can capture an electron from the conduction-band bottom, which frees 3.52 eV. The atoms then move, by 6.2 amu^½ Å in mass-weighted distance, and give 1.31 eV to phonons, so the emission peaks at 2.21 eV. Of that relaxation, 0.49 eV is the correction for the cell's size, mostly for the ions' polarisation beyond it. The motion and its forces are only those within the cell. By the forces that set off that motion, the phonons' mean energy is 73 meV, and so the Huang–Rhys factor is 18. That makes the band 0.73 eV wide at half its height in the cold, and 0.77 eV at 300 K. The two states' parabolas cross 0.93 eV up, which is the classical barrier to capture without light. Any error in HSE06's gap passes into these energies. Stiff modes rule the phonons' mean energy, and far softer ones the atoms' motion, so that Huang–Rhys factor can't be trusted. This isn't the light of a transition within Cu's own d or f shells, which wasn't calculated. In our tests in GaN, this method's emission peaks were 0.15 to 0.9 eV too low.", "This method gives each carrier all of its band edge's move from r²SCAN to HSE06, or none of it, though a carrier may really take a part. Carriers that several atoms near the defect share are given none, which may leave the calculated state too low at a charge of +3. So the energy at a charge of +3 turns on that, and isn't settled.", "These numbers aren't settled, and are only for information. With the Fermi level at the valence-band top, the formation energy came out at −3.20 eV at a charge of +3.", "With the Fermi level less than 1.75 eV above the valence-band top its energy is below zero, so it would form until it had pushed the Fermi level back.", "Each charge's spin was chosen at a k-point that splits degenerate levels, and in PBEsol unless another came close there or a triplet was run as above, so a higher one may be the true one. Only its likeliest places were calculated, so a lower one may have been missed. Only the nearest neighbours are listed, so longer bonds may be left out. HSE06 often makes so wide a gap too narrow, by a few tenths of an eV or, in the widest, by over 2 eV, so levels may lie further from one edge or both than is given, and one just inside the true gap may be missed. The edges' error also passes into the formation energies of charged states, and of those with a shallow or localised carrier."]}, "run_times": {"this_property": ["Our DFT code, r²SCAN single point (28 atoms, 36 k-points): 11 s on 4 vCPUs (AMD EPYC).", "Our DFT code, HSE06 single point (28 atoms, 20 k-points): 59 s on 16 vCPUs (AMD EPYC).", "Our DFT code, r²SCAN single point with band energies (28 atoms, 64 k-points, bands at 4 k-points): 9 s on 16 vCPUs (AMD EPYC).", "Our DFT code, r²SCAN DFPT Γ-point phonons, permittivity and Born charges with their ground state (28 atoms, 36 k-points, further k-points of its own for the field's response): 91 s on 16 vCPUs (AMD EPYC).", "pydefect, finite-size charge corrections, 18 runs: 2 to 3 s each on 4 vCPUs, summing to 50 s.", "Our DFT code, r²SCAN relaxation of a supercell's atoms, to compare its spins, 2 runs (85 atoms, 1 k-point): 3.2 min (3 steps) and 6.8 min (spin-polarised, 4 steps) on 4 vCPUs (Intel Xeon).", "Our DFT code, r²SCAN single point, 6 runs (1 k-point): from 41 s (85 atoms, charged cell) to 83 s (85 atoms, spin-polarised) on 4 vCPUs (Intel Xeon), summing to 5.7 min.", "Its runs, timed or not, include those on the perfect crystal, and any on an element, but not those behind its hull of competing phases."]}}